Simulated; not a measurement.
{"formula": "AlWO4", "space_group": "C2/m", "property": "point defect", "of": {"defect": "O vacancy", "site": ["O", "8j", 0.1503, 0.2539, 0.3021]}, "method": {"name": "HSE06 supercell at one k-point, with the atoms held where r²SCAN left them after a search in PBEsol, and corrected for its size", "program": "VASP 6.6.1, with our DFT code for the band gap and the permittivities, and pydefect 0.10.1 for the correction", "known_error": "Seven anion vacancies' levels were 0.5 eV from measured ones on average."}, "notes": ["The remaining notes are on the crystal's structure and ground state.", "The gap in r²SCAN is typically 20 to 30% too narrow, by our tests."], "caution": "Some of these results are doubtful; see the notes after them.", "structure": {"cell": {"a": 9.112, "b": 5.72, "c": 4.56, "beta": 92.32}, "sites": [["Al", "4i", 0.2395, 0, 0.511], ["W", "4g", 0, 0.2721, 0], ["O", "4i", 0.0978, 0, 0.8001], ["O", "4i", 0.3851, 0, 0.2226], ["O", "8j", 0.1503, 0.2539, 0.3021]], "relaxed_in": "r²SCAN", "starting_structure": "a measured one from the Crystallography Open Database"}, "values": {"host_band_gap_eV": 2.34, "stable_charges": null, "transition_levels": [{"charges": "+2/+1", "above_valence_band_eV": null, "below_conduction_band_eV": null}, {"charges": "+1/0", "above_valence_band_eV": null, "below_conduction_band_eV": null}]}, "ground_state": {"method": "r²SCAN", "program": "our DFT code", "energy_above_hull_meV_per_atom": 0, "magnetic_order": "none"}, "notes_on_the_results": {"notes": ["Charges from +2 to −2 were calculated, in a supercell of 96 atoms whose images lie 10.8 Å apart. There, at one mean-value k-point, away from Γ, VASP relaxed 13 defect structures with PBEsol, and then, with r²SCAN, the best at each charge that the defect held. A relaxation stops, often at its first step in the second functional, once it is predicted to gain under 4 meV more in the first or 8 meV in the second, and that gain is counted. One that runs out of steps may have up to 50 meV left. The size correction (after Kumagai and Oba) uses a static permittivity of 9 to 31 by axis. Of three sites it is on the one that is lowest at a charge of 0, by 0.06 and 0.07 eV in PBEsol. Its other charges were started only there, and on another site its levels may differ.", "VASP then ran HSE06 on one of the defect's structures and on the perfect cell, with the atoms held. Those are the states that were stable in r²SCAN or might become so, and the hybrid hasn't tested any other charge. The valence-band top is the perfect cell's highest level, moved by r²SCAN's step from its k-point to the true top, and the gap of 2.3 eV is HSE06's by our DFT code. These values leave out spin–orbit coupling, which narrows the ground state's gap by 0.02 eV.", "As the Fermi level rises through the gap, the defect's charge seems to go from +2 to +1, then 0. (+2/+1) isn't settled: at a charge of +1, its electron might trap itself in so polar a crystal, and no distortion that would trap it was calculated. (+1/0) isn't settled: at a charge of +1, its electron might trap itself in so polar a crystal, and no distortion that would trap it was calculated. It isn't known whether the defect can turn negative.", "Counting from the valence-band top, the study from r²SCAN's energies, in the same gap, has (+2/+1) not settled; (+1/0) not settled. Not all of that study's levels are settled.", "At a charge of +2, its 2 nearest Al (at first 1.91 Å away) move about 0.25 Å outwards, and its nearest W (at first 1.91 Å away) moves about 0.3 Å outwards.", "The study in r²SCAN has these doubts, which the hybrid hasn't tested. A separate search, for the crystal's doping limits, found this defect lower, with a formation energy at the valence-band top of −3.73 eV at a charge of +5, −2.92 eV at +4, 4.67 eV at −1 and 7.55 eV at −2, though perhaps on another site. So a stable charge or a level may be missing or wrong here."]}, "run_times": {"this_property": ["Our DFT code, r²SCAN single point (12 atoms, 80 k-points): 4 s on 4 vCPUs (AMD EPYC).", "Our DFT code, HSE06 single point with band energies (12 atoms, 126 k-points, bands at 4 k-points): 43 s on 16 vCPUs (AMD EPYC).", "Our DFT code, r²SCAN single point with band energies (12 atoms, 189 k-points, bands at 4 k-points): 7 s on 4 vCPUs (AMD EPYC).", "Our DFT code, r²SCAN DFPT Γ-point phonons, permittivity and Born charges with their ground state (12 atoms, 192 k-points, 256-point k-mesh for the field's response in a reduced basis): 5.9 min on 16 vCPUs (AMD EPYC).", "pydefect, finite-size charge corrections, 10 runs: 2 to 3 s each on 4 vCPUs, summing to 24 s.", "Its runs, timed or not, include those on the perfect crystal, and the semilocal search for the defect's structures."]}}